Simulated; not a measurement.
{"formula": "V4Si2C", "space_group": "Pbam", "property": "electric field gradients and quadrupole couplings", "method": {"name": "r²SCAN", "program": "dft", "known_error": "In our tests on 74 crystals, 83 quadrupole couplings of various elements lay typically 10% from the measured ones, and within 25% four times in five, though small ones can be far off."}, "notes": ["The gradients are for atoms at rest. Vzz is the tensor's principal value of largest size. A coupling is the size of eQVzz/h, for the isotope's tabulated quadrupole moment Q (Stone, IAEA, INDC(NDS)-0833, 2021). A site's number counts its element's sites in the structure's order."], "caution": "Some of these results are doubtful; see the notes after them.", "structure": {"cell": {"a": 6.483, "b": 8.965, "c": 2.941}, "sites": [["V", "4g", 0.1806, 0.0798, 0], ["V", "4h", 0.1404, 0.7999, 0.5], ["Si", "4g", 0.0643, 0.3659, 0], ["C", "2b", 0, 0, 0.5]], "relaxed_in": "r²SCAN", "starting_structure": "a calculated one from the Alexandria database"}, "values": {"sites": {"V1": {"Vzz_1e21_V_per_m2": 4.59, "asymmetry": 0.73, "Vzz_axis": "at 85° to its shortest bond (to C)", "isotope": "51V", "quadrupole_coupling_size_MHz": 5.78, "highest_NQR_line_MHz": 1.17}, "V2": {"Vzz_1e21_V_per_m2": -4.01, "asymmetry": 0.66, "Vzz_axis": "towards a neighbouring C", "isotope": "51V", "quadrupole_coupling_size_MHz": 5.05, "highest_NQR_line_MHz": 1.03}, "Si": {"Vzz_1e21_V_per_m2": -4.4, "asymmetry": 0.53}, "C": {"Vzz_1e21_V_per_m2": 0.19, "asymmetry": 0.75}}}, "ground_state": {"method": "r²SCAN", "program": "dft", "energy_above_hull_meV_per_atom": 97, "magnetic_order": "none"}, "notes_on_the_results": {"notes": ["By Löwdin's projections, V1's d orbitals hold 3.95 electrons, and dxy + dx²−y² − (dxz + dyz)/2 − dz² is +0.05, with z along the axis of Vzz; V2's d orbitals hold 4.06 electrons, and dxy + dx²−y² − (dxz + dyz)/2 − dz² is +0.02, with z along the axis of Vzz. These counts move charge from anions to cations, so they compare only between sites with like neighbours, and to about 0.03 electron. A positive imbalance makes Vzz more positive, but uneven p orbitals, which aren't counted, often outweigh it.", "At Si and C, a coarser mesh of k-points may change the gradient by up to a quarter, or by 0.04 × 10²¹ V/m² where it is small."]}, "run_times": {"this_property": ["r²SCAN single point with electric field gradients, 2 runs (14 atoms): 8 s (520 k-points) and 15 s (1,050 k-points) on 16 vCPUs (AMD EPYC).", "r²SCAN single point (14 atoms, 520 k-points): 11 s on 16 vCPUs (AMD EPYC).", "Together these used 9.1 vCPU-minutes."]}}